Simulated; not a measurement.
{"formula": "Mg2MnRh9", "space_group": "P4/mmm", "property": "Bader charges", "method": {"name": "r²SCAN, with Bader's analysis of the density", "program": "our DFT code", "known_error": "In our tests on over 100 crystals, our DFT code's and VASP's mean charges of an element differed by 0.01 e in the median, and by about 0.3 e at most, in perchlorates, where our DFT code's match a calculation with all the electrons."}, "notes": ["Sites are numbered by element in the order of the structure's list, and are given only where an element's atoms differ by 0.05 e or more.", "A Bader charge is not an oxidation state: in a salt it's usually smaller, and in an alloy it also counts how the atoms share the space.", "Our own script averages the atoms' charges, and gives any maximum of the density on a bond between two like atoms of a non-metal or metalloid to those atoms.", "Electrons between the atoms, as in an electride, count as an atom's unless the density has a maximum there.", "The remaining notes are on the crystal's structure and ground state.", "r²SCAN can give a metal moments that are too large, or that the real one lacks, and can choose the wrong order."], "caution": "The crystal's structure or ground state is in some doubt; see the notes after the results.", "values": {"mean_charges_e": {"Mg": 1.62, "Mn": 0.94, "Rh": -0.46}, "charges_of_unlike_sites_e": {"Rh1": -0.3, "Rh2": -0.54, "Rh3": -0.56, "Rh4": -0.42}, "mean_basin_volumes_Å3": {"Mg": 4.9, "Mn": 9.8, "Rh": 16.6}}, "structure": {"cell": {"a": 3.821, "c": 11.548}, "sites": [["Mg", "2g", 0, 0, 0.3326], ["Mn", "1a", 0, 0, 0], ["Rh", "1c", 0.5, 0.5, 0], ["Rh", "2e", 0, 0.5, 0.5], ["Rh", "2h", 0.5, 0.5, 0.3308], ["Rh", "4i", 0, 0.5, 0.163]], "relaxed_in": "r²SCAN", "starting_structure": "a calculated one from the Alexandria database"}, "ground_state": {"method": "r²SCAN", "program": "our DFT code", "energy_above_hull_meV_per_atom": 53, "magnetic_order": "ferromagnetic", "kind_of_order_is_decided_in_this_method": false}, "notes_on_the_results": {"notes": ["The remaining notes are on the crystal's structure and ground state.", "The magnetic order is undecided, since the lowest states are too close to rank with confidence."]}, "run_times": {"this_property": ["Our DFT code, r²SCAN single point with Bader charges (12 atoms, 648 k-points, spin-polarised): 70 s on 16 vCPUs (Intel Xeon)."]}}